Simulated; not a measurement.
{"formula": "Ca2IrAl", "space_group": "R3m", "property": "Bader charges", "method": {"name": "r²SCAN+rVV10, with Bader's analysis of the density", "program": "our DFT code", "known_error": "In our tests on over 100 crystals, our DFT code's and VASP's mean charges of an element differed by 0.01 e in the median, and by about 0.3 e at most, in perchlorates, where our DFT code's match a calculation with all the electrons."}, "notes": ["A Bader charge is not an oxidation state: in a salt it's usually smaller, and in an alloy it also counts how the atoms share the space.", "Our own script averages the atoms' charges, and gives any maximum of the density on a bond between two like atoms of a non-metal or metalloid to those atoms.", "Electrons between the atoms, as in an electride, count as an atom's unless the density has a maximum there.", "The values leave out spin–orbit coupling."], "values": {"mean_charges_e": {"Ca": 1.11, "Ir": -3.67, "Al": 1.45}, "mean_basin_volumes_Å3": {"Ca": 24.6, "Ir": 51.5, "Al": 12.6}}, "structure": {"cell": {"a": 4.201, "c": 22.257}, "sites": [["Ca", "3a", 0, 0, 0], ["Ca", "3a", 0, 0, 0.1764], ["Ir", "3a", 0, 0, 0.4211], ["Al", "3a", 0, 0, 0.755]], "relaxed_in": "r²SCAN+rVV10", "starting_structure": "a calculated one from the Alexandria database"}, "ground_state": {"method": "r²SCAN+rVV10", "program": "our DFT code", "energy_above_hull_meV_per_atom": 55, "magnetic_order": "none"}, "run_times": {"this_property": ["Our DFT code, r²SCAN+rVV10 single point with Bader charges (4 atoms, 2,048 k-points): 23 s on 4 vCPUs (AMD EPYC)."]}}